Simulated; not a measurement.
{"property": "hyperfine couplings of a paramagnetic defect, as ESR and ENDOR would see them", "host": "3C-SiC", "formula": "SiC", "defect": "Au on a site of Si", "symbol": "Au_Si", "charge": -2, "spin_S": "1/2", "method": "Every coupling is calculated by DFT, and not measured, in the plane-wave PAW program VASP 6.6.1 (a patched build), with the tensors as in Szász, Hornos, Marsman and Gali (Phys. Rev. B 88, 075202). Each is under its method's name: the screened hybrid HSE06; DD-PBE0, an unscreened hybrid with a share of 1/ε∞ = 0.153 of exact exchange (with ε∞ from r²SCAN in our DFT code); the meta-GGA r²SCAN; or the GGA PBEsol. With less exact exchange a trapped carrier tends to spread further. The cell has 216 sites, on r²SCAN's lattice from our DFT code, with the Γ point alone, a cutoff of 400 eV and the PAW files Au, C and Si_GW. The starting structure and the spin came from an earlier search over sites, shapes and spins, in r²SCAN and HSE06 in our DFT code. That state was first relaxed more tightly in HSE06 in that program. HSE06 relaxed it at that spin, aiming at forces under 0.05 eV/Å. Each method was then made self-consistent at that one structure and spin, from HSE06's orbitals. The contact term includes VASP's perturbative term for the core's polarisation at Au and C, which VASP finds with a GGA's potential in every method. It leaves out the frozen core's polarisation at Si. No quadrupole coupling is given for Au, as the field gradient there depends too much on the PAW file or on spin–orbit coupling. The calculation is scalar-relativistic, with no spin–orbit coupling, and so has no g shift and no orbital term. It has no vibrations either. Nuclear spins, moments and abundances are from EasySpin's table, after Stone (IAEA INDC(NDS)-0658 and 0650).", "lab_check": "For transition-metal guests' own nuclei, the method missed its check against 28 measured couplings: HSE06's median error in a coupling's size was 39%, with 8 within 30%. DD-PBE0's was 39%, r²SCAN's 51% and PBEsol's 48%. Even the 16 d³ and d⁵ ions of V to Fe, which have little orbital moment, were all too small in size in HSE06, by 30 to 57%. The 5 d⁷ and d⁸ ions of Co, Ni and Cu, whose orbital term is left out, were all too large, by 15 to 216%. For nuclei other than transition-metal guests' own, the method passed its check against 73 measured couplings of 45 centres: HSE06's median error in a coupling's size was 7%, with 65 within 30%. DD-PBE0's was 7%, r²SCAN's 10% and PBEsol's 19%. HSE06's median error in 16 measured quadrupole couplings' sizes was 8%, and 58 of 71 centres had the point group of their source's model. Signs weren't checked, and many of the measured values were read from abstracts or from others' tables. Another 8 measured centres have no finished calculation.", "known_error": "In tests in HSE06 on a few centres, the largest coupling of the atom with the most spin changed by up to 7% in a cell twice as large (5 centres, in SiC, AlN, Si₃N₄ and HfO₂), by up to 3% with a higher cutoff and finer grids (9 centres), and by under 1% when relaxed further (10). In the first two of those tests, weaker couplings changed by up to 11% and 6%. All of those were at the Γ point. For five more centres in smaller cells of InGaZnO₄, In₂O₃ and ZnO, three of them at a mean-value point, the higher cutoff and finer grids changed none by over 4%. In narrower gaps the spin reaches further, and the errors are larger: for Se⁺ in Si, in PBEsol, 512 sites on a mesh changed the nearest Si's coupling by about 20%, and a weaker one by over a factor of two. Each PAW file was tested on a few small radicals or free ions, against all-electron X2C in PySCF in the same functional, with the coupling's operator by our own code. Each isotope below has VASP's error in a for the worst test with s-like spin, and for the worst with pure p or d spin, whose a comes from polarisation alone, where there was such a test. Those errors are percentages of the all-electron HSE06 value, and a positive one lies on the side away from zero. With p or d spin, much of r²SCAN's and PBEsol's difference from HSE06 in a is this error in the core's treatment, so b and the atoms' spins compare the functionals more fairly. The field gradients weren't tested in that way. Quadrupole couplings of B, Zn, Ga, Ge and In may be somewhat off. Searching 47 defects again, with three times the random moves, found a state that was over 0.1 eV lower at 5 of their 154 stable charges (3%), all in oxides.", "definitions": "Couplings are for H = S·A·I, with the state's whole spin S, and include the sign of the isotope's magnetic moment. The isotropic part a is the contact term. The axial part b is half of the dipolar principal value of largest size, so an axial tensor has a + 2b along its axis and a − b across it. At g = 2, 28.0 MHz splits a line by 1 mT. Vzz is the electric field gradient's principal value of largest size, and η is |Vxx − Vyy|/|Vzz|. In the methods other than HSE06, b and Vzz are from the principal values whose axes lie nearest to HSE06's. An atom's spin is the net spin, in electrons, of all the space that is nearer to it than to any other atom, so a vacancy's is shared among its neighbours. The parts by angular momentum are those within its PAW sphere, which misses much of a diffuse orbital and can take in some of a neighbour's. Places are in Å from the defect's middle. They and the axes are in the Cartesian frame of the primitive cell below. A small v is a vacancy.", "notes": ["Spin lies in the d shell of Au. Except in high-spin d⁵ and octahedral d³, the missing orbital term can change its couplings by up to a factor of three, or even their sign.", "No mesh was run in this host to show the one k-point's error. In most centres in 4H-SiC a mesh moves some shell's coupling by over a tenth in PBEsol, so some here are probably as rough."], "structure_in_HSE06": {"in_words": "One Au lies on a 4-fold site of Si, with 4 C at 2.14 to 2.15 Å.", "atoms_as_element_x_y_z_spin": ["Au 0.00 0.00 0.00 0.23", "C 1.22 1.27 1.22 0.05", "C -1.27 -1.22 1.22 0.05", "C 1.22 -1.22 -1.27 0.05", "C -1.24 1.24 -1.24 0.34"]}, "spin_on_all_atoms_by_element": {"HSE06": {"Au": 0.23, "C": 0.67, "Si": 0.1}, "DD-PBE0": {"Au": 0.22, "C": 0.67, "Si": 0.11}, "r²SCAN": {"Au": 0.22, "C": 0.7, "Si": 0.09}, "PBEsol": {"Au": 0.19, "C": 0.68, "Si": 0.13}}, "isotopes": {"¹⁹⁷Au": {"I": "3/2", "γ/2π_MHz/T": 0.741, "Q_barn": 0.547, "natural_abundance_percent": 100.0, "tests_on_radicals": {"with pure d spin": {"all_electron_a_in_HSE06_MHz": -179, "VASP's_error_percent": {"HSE06": -9, "PBEsol": 14}}, "with s-like spin": {"all_electron_a_in_HSE06_MHz": 2786, "VASP's_error_percent": {"HSE06": 5, "r²SCAN": 8, "PBEsol": 12}}, "VASP's_error_in_b_in_HSE06_percent": 25}}, "¹³C": {"I": "1/2", "γ/2π_MHz/T": 10.708, "natural_abundance_percent": 1.07, "tests_on_radicals": {"with s-like spin": {"all_electron_a_in_HSE06_MHz": 288, "VASP's_error_percent": {"HSE06": 1, "r²SCAN": 9, "PBEsol": 5}}, "with pure p spin": {"all_electron_a_in_HSE06_MHz": 83.2, "VASP's_error_percent": {"HSE06": 5, "r²SCAN": 40, "PBEsol": 19}}, "VASP's_error_in_b_in_HSE06_percent": 3}}, "²⁹Si": {"I": "1/2", "γ/2π_MHz/T": -8.465, "natural_abundance_percent": 4.6832, "tests_on_radicals": {"with s-like spin": {"all_electron_a_in_HSE06_MHz": -416, "VASP's_error_percent": {"HSE06": 1, "r²SCAN": -5, "PBEsol": 2}}, "with pure p spin": {"all_electron_a_in_HSE06_MHz": -145, "VASP's_error_percent": {"HSE06": 3, "r²SCAN": -15, "PBEsol": 8}}, "VASP's_error_in_b_in_HSE06_percent": -1}}}, "about_the_shells": "No symmetry was imposed on the runs. The approximate point group has those of the crystal's operations that keep the nearby atoms within 0.07 Å (0.2 Å in a flexible network, if its bonds match), and the main spins and their couplings within 15%, in HSE06 or on a mesh if one was run. Spins and tensors are averaged over it, since the supercell and its k-point often have less symmetry than the defect. Where they split like nuclei by more than that, the group found is too low. A shell is the nuclei of one element that lie about as far from the defect's middle and whose principal values match within about 5% of the largest, by symmetry or by chance. Its values are their mean, and its place, neighbours and axis are those of one of them. Only the defect's own atoms, those with the most spin and the most strongly coupled are given, and none that lies nearly as close to the defect's image in the next cell. The values are for one frozen structure, whose spin can be gathered on fewer atoms than ESR finds. A real centre that hops or tunnels between like distortions shows their average, and one on another of the host's sites may differ.", "approximate_point_group": "C3v", "shells": [{"nucleus": "¹⁹⁷Au", "count": 1, "role": "the defect's own", "place_Å": "0.00 0.00 0.00", "from_the_nearest_atom_with_the_most_spin_Å": 2.15, "neighbours": "4 C at 2.14 to 2.15 Å", "spin_on_each_atom": {"HSE06": 0.232, "DD-PBE0": 0.224, "r²SCAN": 0.216, "PBEsol": 0.191}, "spin_in_its_sphere_in_HSE06": {"s": -0.005, "p": 0.076, "d": 0.138}, "isotropic_a_MHz": {"DD-PBE0": -55.0, "r²SCAN": -59.0}, "core's_part_of_a_in_HSE06_MHz": -22.3, "axial_b_MHz": {"HSE06": 23.3, "DD-PBE0": 22.3, "r²SCAN": 21.4, "PBEsol": 18.8}, "principal_values_in_HSE06_MHz": [-87.5, -87.5, -17.7], "axis_of_b_in_HSE06": "0.58 -0.58 0.58"}, {"nucleus": "¹³C", "count": 1, "role": "the one with the most spin in HSE06", "place_Å": "-1.24 1.24 -1.24", "neighbours": "3 Si at 1.83 Å and 1 Au at 2.15 Å", "spin_on_each_atom": {"HSE06": 0.342, "DD-PBE0": 0.327, "r²SCAN": 0.333, "PBEsol": 0.28}, "spin_in_its_sphere_in_HSE06": {"s": 0.012, "p": 0.184}, "isotropic_a_MHz": {"DD-PBE0": 36.3, "r²SCAN": 60.8}, "core's_part_of_a_in_HSE06_MHz": -38.3, "axial_b_MHz": {"HSE06": 32.8, "DD-PBE0": 31.6, "r²SCAN": 33.2, "PBEsol": 26.7}, "principal_values_in_HSE06_MHz": [109, 10.7, 10.7], "axis_of_b_in_HSE06": "0.58 -0.58 0.58"}, {"nucleus": "²⁹Si", "count": 3, "place_Å": "-2.20 2.20 0.00", "from_the_nearest_atom_with_the_most_spin_Å": 1.83, "neighbours": "4 C at 1.83 to 1.90 Å", "spin_on_each_atom": {"HSE06": 0.009, "DD-PBE0": 0.009, "r²SCAN": 0.006, "PBEsol": 0.01}, "spin_in_its_sphere_in_HSE06": {"s": -0.002, "p": -0.005, "d": 0.008}, "isotropic_a_MHz": {"DD-PBE0": 17.5, "r²SCAN": 19.0}, "axial_b_MHz": {"HSE06": 0.21, "DD-PBE0": 0.13, "r²SCAN": 0.14, "PBEsol": 0.0}, "principal_values_in_HSE06_MHz": [20.3, 19.6, 19.6], "axis_of_b_in_HSE06": "-0.67 0.67 0.31"}, {"nucleus": "¹³C", "count": 3, "place_Å": "-3.30 3.30 -1.10", "from_the_nearest_atom_with_the_most_spin_Å": 2.92, "neighbours": "4 Si at 1.87 to 1.90 Å", "spin_on_each_atom": {"HSE06": 0.027, "DD-PBE0": 0.028, "r²SCAN": 0.029, "PBEsol": 0.031}, "spin_in_its_sphere_in_HSE06": {"s": 0.002, "p": 0.015}, "isotropic_a_MHz": {"r²SCAN": 16.0}, "core's_part_of_a_in_HSE06_MHz": -2.86, "axial_b_MHz": {"HSE06": 2.88, "DD-PBE0": 2.98, "r²SCAN": 3.19, "PBEsol": 3.31}, "principal_values_in_HSE06_MHz": [20.1, 11.5, 11.4], "axis_of_b_in_HSE06": "0.67 -0.67 0.32"}, {"nucleus": "¹³C", "count": 3, "place_Å": "-1.11 -3.28 3.28", "from_the_nearest_atom_with_the_most_spin_Å": 6.39, "neighbours": "4 Si at 1.87 to 1.90 Å", "spin_on_each_atom": {"HSE06": 0.014, "DD-PBE0": 0.015, "r²SCAN": 0.016, "PBEsol": 0.017}, "spin_in_its_sphere_in_HSE06": {"s": 0.002, "p": 0.008}, "isotropic_a_MHz": {"r²SCAN": 13.7}, "core's_part_of_a_in_HSE06_MHz": -1.33, "axial_b_MHz": {"HSE06": 1.46, "DD-PBE0": 1.51, "r²SCAN": 1.59, "PBEsol": 1.6}, "principal_values_in_HSE06_MHz": [15.0, 10.6, 10.6], "axis_of_b_in_HSE06": "0.31 0.67 -0.67"}, {"nucleus": "¹³C", "count": 3, "place_Å": "-1.27 -1.22 1.22", "from_the_nearest_atom_with_the_most_spin_Å": 3.48, "neighbours": "3 Si at 1.80 to 1.82 Å and 1 Au at 2.14 Å", "spin_on_each_atom": {"HSE06": 0.051, "DD-PBE0": 0.052, "r²SCAN": 0.054, "PBEsol": 0.054}, "spin_in_its_sphere_in_HSE06": {"s": 0.001, "p": 0.025}, "isotropic_a_MHz": {"DD-PBE0": 1.74}, "core's_part_of_a_in_HSE06_MHz": -5.4, "axial_b_MHz": {"HSE06": 4.99, "DD-PBE0": 4.97, "r²SCAN": 5.18, "PBEsol": 4.65}, "principal_values_in_HSE06_MHz": [-2.93, -2.32], "axis_of_b_in_HSE06": "-0.01 0.71 -0.71"}, {"nucleus": "²⁹Si", "count": 3, "place_Å": "-0.04 -2.17 2.17", "from_the_nearest_atom_with_the_most_spin_Å": 4.97, "neighbours": "4 C at 1.82 to 1.90 Å", "spin_on_each_atom": {"HSE06": 0.019, "DD-PBE0": 0.019, "r²SCAN": 0.017, "PBEsol": 0.019}, "spin_in_its_sphere_in_HSE06": {"s": 0.001, "p": 0.001, "d": 0.006}, "isotropic_a_MHz": {"DD-PBE0": -6.14, "r²SCAN": -5.88}, "axial_b_MHz": {"HSE06": -0.92, "DD-PBE0": -0.9, "r²SCAN": -0.94, "PBEsol": -0.77}, "principal_values_in_HSE06_MHz": [-8.01, -5.42, -5.08], "axis_of_b_in_HSE06": "0.91 -0.30 0.30"}, {"nucleus": "²⁹Si", "count": 3, "place_Å": "-4.38 4.38 -0.01", "from_the_nearest_atom_with_the_most_spin_Å": 4.6, "neighbours": "4 C at 1.87 to 1.89 Å", "spin_on_each_atom": {"HSE06": 0.003, "DD-PBE0": 0.003, "r²SCAN": 0.003, "PBEsol": 0.003}, "spin_in_its_sphere_in_HSE06": {"p": 0.002}, "isotropic_a_MHz": {"r²SCAN": -2.75, "PBEsol": -2.0}, "axial_b_MHz": {"HSE06": -0.67, "DD-PBE0": -0.69, "r²SCAN": -0.74, "PBEsol": -0.78}, "principal_values_in_HSE06_MHz": [-3.71, -1.72, -1.66], "axis_of_b_in_HSE06": "0.59 -0.59 -0.54"}], "agreement_between_methods": {"about": "Each is against HSE06. The overlap is 1 − Σ|s − s′|/Σ(|s| + |s′|) over all atoms, and is 1 where their spins are the same. The counts and the mean are over the shells above that have a principal value of 5 MHz or more in HSE06, and the mean is of the changes' sizes, in the principal value whose axis lies nearest to that of HSE06's largest.", "DD-PBE0": {"overlap_of_the_atoms'_spins": 0.98, "shells_with_the_same_sign_of_a": "7 of 7", "same_strongest_shell": true, "mean_change_in_the_largest_principal_value_percent": 6}, "r²SCAN": {"overlap_of_the_atoms'_spins": 0.96, "shells_with_the_same_sign_of_a": "7 of 7", "same_strongest_shell": true, "mean_change_in_the_largest_principal_value_percent": 12}, "PBEsol": {"overlap_of_the_atoms'_spins": 0.9, "shells_with_the_same_sign_of_a": "7 of 7", "same_strongest_shell": true, "mean_change_in_the_largest_principal_value_percent": 24}}, "host_crystal": {"space_group": "F-43m", "primitive_cell_Å": ["2.1783 -2.1783 0.0000", "-2.1783 0.0000 -2.1783", "2.1783 2.1783 0.0000"], "supercell_matrix": [[-3, 0, 3], [-3, 0, -3], [-3, -6, -3]], "nearest_image_Å": 13.1}, "run_times": ["a rough start in PBEsol or PBEsol+U, an HSE06 relaxation, and the couplings in HSE06 and then in the three other methods, in VASP (216 atoms): 3,883 s on 16 vCPUs (Intel Xeon)."]}